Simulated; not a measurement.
{"title": "Later ligand exchange, on hydroxylated α-Al₂O₃(0001), with 15.3 bridging OH per nm²: first Al(NMe₂)₃ monomer binds at O–H and loses NMe₂ as HNMe₂; and in this step the grafted group loses NMe₂ as HNMe₂ to another O–H", "sort": "later ligand exchange", "process": "Steps of this sort occur in a precursor's half-cycle of atomic layer deposition. These molecules and this surface are one of many combinations that were calculated for comparison, and need not be a working process.", "equation": "O–H* + O–Al(NMe₂)₂* → (O)₂Al(NMe₂)* + HNMe₂", "notation": "A star marks what is bound to the surface. The atoms before a grafted atom count the surface's hydrogens that its ligands have taken, and it may be bonded to more. NMe₂ is dimethylamido.", "surface": "hydroxylated α-Al₂O₃(0001), with 15.3 bridging OH per nm², carrying the product of O–H* + Al(NMe₂)₃ → O–Al(NMe₂)₂* + HNMe₂. Its Al atom is bonded to one O and one OH of the face's own", "molecules": ["Al(NMe₂)₃, tris(dimethylamido)aluminium", "HNMe₂, dimethylamine"], "series": [{"series": "on several surfaces: first Al(NMe₂)₃ monomer binds at X–H and loses NMe₂ as HNMe₂; and in this step the grafted group loses NMe₂ as HNMe₂ to another X–H", "what_changes": "the surface", "here": "hydroxylated α-Al₂O₃(0001), with 15.3 bridging OH per nm²"}, {"series": "on hydroxylated α-Al₂O₃(0001), with 15.3 bridging OH per nm²: first AlL₃ binds at O–H and loses L as HL; and in this step the grafted group loses L as HL to another O–H", "what_changes": "the ligand L", "here": "NMe₂"}, {"series": "on hydroxylated α-Al₂O₃(0001), with 15.3 bridging OH per nm²: Al(NMe₂)₃ monomer loses one NMe₂ after another, the first as it arrives from the gas", "what_changes": "the number of ligands already lost", "here": 1}], "method": {"slab": "The slab was cut from the bulk crystal, with 4 Al–O₃–Al layers, of which the lowest is held. Each outer Al was replaced by three H. Its back is bare and relaxed. The cell has r²SCAN+rVV10's own lattice constants. For this record DFT relaxed all but the 35 held atoms of the slab's 172 (Al₅₀C₄H₃₂N₂O₈₄), in a periodic cell of 12.58 by 12.58 Å at 120° (1.37 nm²) that is 25 Å high. Any DFT that went into making the slab beforehand, as for its lattice constants, was done in our DFT code, another plane-wave PAW code.", "dft": "Plane-wave PAW DFT in VASP 6.6.1, with a cutoff of 500 eV, the Γ point alone, Gaussian smearing of 0.01 eV and a dipole correction. Each gas is one molecule in a box, at the same cutoff. The PAW datasets are VASP's Al, C_GW_new, H_GW, N_GW_new and O_GW_new, whose projectors are applied in real space on slabs. Structures were converged on r²SCAN+rVV10's own forces, to 0.03 eV/Å unless a doubt says otherwise, by our optimiser, in which a learned potential only chooses the next point. Each energy is then a single point from a fresh start, with its total moment held at a whole number. Where a closed shell on a slab had orbitals that polarise easily, or a narrow gap, a start with opposed moments was tried too, and a triplet if that won, if the gap was narrow or, in r²SCAN+rVV10, if one atom had filled and empty levels close together. A molecule with a small gap was tried at other total moments. Other methods began from r²SCAN+rVV10's moments, and on a slab kept an open shell's total. The lowest state is given, and that search can miss a lower one. The values in HSE06-D3(BJ), rev-vdW-DF2 and RPBE are such single points on r²SCAN+rVV10's structures, and not those methods' own minima or saddles. RPBE has no dispersion term, so can put a state that dispersion binds, as it does a large adsorbed molecule, far too high. Short launches in RPBE start each run, seed its spins, and print the charges of r²SCAN+rVV10's orbitals, which they then hold still. Their energies and forces, of which VASP can warn, aren't used.", "search": "Paths were searched with the potential PET-MAD (PET-MAD-S 1.6, learned from r²SCAN without spin), with D3(BJ) added. From 18 choices of reacting atoms it relaxed 284 poses with the bonds half made, tried to climb from 33 of them to saddles, and drove the bonds from 20 other starts, and found 44 paths, repeats included. The choices were of these sorts: at an OH bonded to three Al, with that group's own hydrogen; at an OH bonded to two Al, with that group's own hydrogen; at an OH bonded to two Al, with the proton of a neighbour, an OH bonded to two Al; at an OH bonded to three Al, with the proton of a neighbour, an OH bonded to two Al. A second learned potential made 185 further searches for saddles. 8 of the lowest paths were then tried in DFT. The record gives one that runs downhill from the gas if there is one, and otherwise the lowest, preferring those without side reactions. Each saddle has a negative curvature in DFT, and was followed down on both sides. A lower path, or another reaction altogether, may exist.", "zero_point_terms": "They are harmonic, from the vibrations of 18 atoms at and around the reacting bonds, with all the others held. Each is for r²SCAN+rVV10's own states, and needn't suit a method whose value is between others. DFT's are from central differences of 0.03 Å, which soften the turning of an X–H, so that a free H₂'s or HF's reads up to about 200i cm⁻¹. "}, "known_errors": ["This sort of step missed our check against measurements. Against 4 measured apparent activation energies, of silanes with silica's OH and of water with Al–CH₃, with zero-point terms added, r²SCAN+rVV10 was off by 0.27 eV on average (31% of their mean size), and too low in 2. On the same structures the error was 0.26 eV (30%) in HSE06-D3(BJ), 0.28 eV (33%) in rev-vdW-DF2, 0.48 eV (56%) in RPBE. Of 5 differences over 0.3 eV between those cases, r²SCAN+rVV10 had the right sign in 3, and was off by 0.45 eV (55%) on average. One reference was measured in supercritical CO₂, and one is our slope through two measured rates. No barrier of a metal precursor, or on a nitride, was checked. As a rough test of energies, one molecule's ligand exchanges in r²SCAN+rVV10 released this share of a whole cycle's measured heat, which includes the film's condensation: 72% for Al₂O₃. These checks, and any counts of repeated searches, are from calculations in our DFT code, another code. On our DFT code's structures for 81 cases, VASP's barriers and energies differed from that code's by a mean 0.016 eV in r²SCAN+rVV10 (1.4% of their mean size), by 0.009 eV or less in HSE06-D3(BJ) and RPBE (under 1%), and by 0.031 eV in rev-vdW-DF2 (3%). In the 38 quickest of 64 cases that were repeated whole, r²SCAN+rVV10's values differed by a median 0.013 eV (1%). But three of those searches ended with another path or site, and had values up to fourfold, or 1.5 eV, apart.", "In 97 random steps of this kind, searched with one potential, a second search with twice the tries found a path more than 0.1 eV lower, or one with no barrier, in 16, where barriers averaged 0.9 eV. Three slower ones hadn't ended, and neither search can find a mechanism that wasn't among its routes.", "In our DFT code, a finer k-mesh moved barriers and reaction energies by under 0.01 eV on average (under 1%), and by 0.17 eV at most.", "Energies are electronic ones, extrapolated to no smearing, with no zero-point, thermal or entropy terms and no spin–orbit coupling. They hold for this slab and coverage, and the slab's size wasn't varied for this case."], "doubts": ["Some of these results are doubtful; see the notes after them."], "reacting_bonds": {"site_and_mechanism": "at an OH bonded to two Al, with that group's own hydrogen", "bonds_to_form": ["H134–N156", "Al154–O113"], "bonds_to_break": ["O113–H134"], "bonds_free_to_break_or_stay": ["Al154–N156"]}, "outcome": "One saddle was found on the path. The path's largest rise is from the path's end to the products apart.", "values": [{"quantity": "barrier", "definition": "The energy of the saddle less that of the path's start.", "eV": {"r²SCAN+rVV10": 0.26, "HSE06-D3(BJ)": 0.3, "rev-vdW-DF2": 0.23, "RPBE": 0.29}, "agreement": "The slab's 3 methods with dispersion span 0.07 eV, or 27% of r²SCAN+rVV10's value.", "zero_point_term_to_add_eV": {"r²SCAN+rVV10": 0.01}}, {"quantity": "reverse barrier", "definition": "The energy of the saddle less that of the path's end.", "eV": {"r²SCAN+rVV10": 0.65, "HSE06-D3(BJ)": 0.61, "rev-vdW-DF2": 0.53, "RPBE": 0.45}, "agreement": "The slab's 3 methods with dispersion span 0.12 eV, or 18% of r²SCAN+rVV10's value.", "zero_point_term_to_add_eV": {"r²SCAN+rVV10": -0.08}}, {"quantity": "largest rise", "definition": "Each method's own largest rise from one state to a later one, between the reactants and the products, among the states that it calculated. In r²SCAN+rVV10 it's from the path's end to the products apart.", "eV": {"r²SCAN+rVV10": 0.82, "HSE06-D3(BJ)": 0.74, "rev-vdW-DF2": 0.75, "RPBE": 0.29}, "agreement": "The slab's 3 methods with dispersion span 0.08 eV, or 10% of r²SCAN+rVV10's value.", "zero_point_term_to_add_eV": {"r²SCAN+rVV10": -0.09}}, {"quantity": "reaction energy", "definition": "The energy of the products apart less that of the surface before the step. It's negative where the step releases energy. The surface after was relaxed from this path's end, and may not be in its lowest form.", "eV": {"r²SCAN+rVV10": 0.39, "HSE06-D3(BJ)": 0.4, "rev-vdW-DF2": 0.42, "RPBE": -0.53}, "agreement": "The slab's 3 methods with dispersion agree on the sign, and span 0.03 eV, or 8% of r²SCAN+rVV10's value. RPBE, without dispersion, has the opposite sign to r²SCAN+rVV10.", "zero_point_term_to_add_eV": {"r²SCAN+rVV10": 0.0}}, {"quantity": "reaction energy to the lowest product found", "definition": "The same equation's energy, to the lowest product of a separate search over sites and conformers, which a learned potential proposed and DFT relaxed. No path to that product was calculated. This case's series take this value. Its route or site, before it relaxed: at an OH bonded to two Al, with that group's own hydrogen. In it O132 is bonded to Al154, Al106 and Al104; Al154 is bonded to O121, O132, N156 and O113.", "eV": {"r²SCAN+rVV10": -0.39, "HSE06-D3(BJ)": -0.38, "rev-vdW-DF2": -0.33, "RPBE": -1.15}, "agreement": "The slab's 3 methods with dispersion agree on the sign, and span 0.06 eV, or 15% of r²SCAN+rVV10's value. RPBE, without dispersion, has the same sign as r²SCAN+rVV10."}, {"quantity": "reaction energy before anything leaves", "definition": "The energy of the path's end less that of the surface before the step.", "eV": {"r²SCAN+rVV10": -0.42, "HSE06-D3(BJ)": -0.35, "rev-vdW-DF2": -0.33, "RPBE": -0.17}, "agreement": "The slab's 3 methods with dispersion agree on the sign, and span 0.09 eV, or 21% of r²SCAN+rVV10's value. RPBE, without dispersion, has the same sign as r²SCAN+rVV10.", "zero_point_term_to_add_eV": {"r²SCAN+rVV10": 0.09}}, {"quantity": "desorption energy of what leaves", "definition": "The energy of the products apart less that of the path's end. It includes the surface's relaxation afterwards, and no barrier to it was searched for.", "eV": {"r²SCAN+rVV10": 0.82, "HSE06-D3(BJ)": 0.74, "rev-vdW-DF2": 0.75, "RPBE": -0.36}, "agreement": "The slab's 3 methods with dispersion agree on the sign, and span 0.08 eV, or 10% of r²SCAN+rVV10's value. RPBE, without dispersion, has the opposite sign to r²SCAN+rVV10.", "zero_point_term_to_add_eV": {"r²SCAN+rVV10": -0.09}}], "rate_constants": {"about": "log₁₀ of rates in s⁻¹ over one saddle at one site, by harmonic transition-state theory. Each takes its method's energies, and r²SCAN+rVV10's quantum vibrations of the atoms that the zero-point terms cover, with those under 50 cm⁻¹ raised to that. The spread is that of the methods with dispersion. It isn't the whole error, since tunnelling, other paths, anharmonic motion and the other atoms' entropy are left out. None is given where a barrier is too low for the theory, or from a molecule that the method binds by under 3kT. They haven't been checked against measurements, and aren't rates of growth or etching.", "tables": [{"of": "From the path's start over the saddle. The products lie above this saddle, so the whole step can be far slower.", "rates": [{"celsius": 100, "log10_per_second": {"r²SCAN+rVV10": 8.8, "HSE06-D3(BJ)": 8.2, "rev-vdW-DF2": 9.2, "RPBE": 8.3}, "spread_in_decades": 1.0}, {"celsius": 200, "log10_per_second": {"r²SCAN+rVV10": 9.6, "HSE06-D3(BJ)": 9.1, "rev-vdW-DF2": 9.9, "RPBE": 9.2}, "spread_in_decades": 0.8}, {"celsius": 300, "log10_per_second": {"r²SCAN+rVV10": 10.1, "HSE06-D3(BJ)": 9.7, "rev-vdW-DF2": 10.3, "RPBE": 9.8}, "spread_in_decades": 0.6}, {"celsius": 400, "log10_per_second": {"r²SCAN+rVV10": 10.4, "HSE06-D3(BJ)": 10.1, "rev-vdW-DF2": 10.6, "RPBE": 10.2}, "spread_in_decades": 0.5}]}, {"of": "Backwards from the path's end over the saddle. The molecule can desorb instead, so this doesn't rank gases by how readily they react.", "rates": [{"celsius": 100, "log10_per_second": {"r²SCAN+rVV10": 5.0, "HSE06-D3(BJ)": 5.5, "rev-vdW-DF2": 6.6, "RPBE": null}, "spread_in_decades": 1.6}, {"celsius": 200, "log10_per_second": {"r²SCAN+rVV10": 6.7, "HSE06-D3(BJ)": 7.1, "rev-vdW-DF2": 7.9, "RPBE": null}, "spread_in_decades": 1.2}, {"celsius": 300, "log10_per_second": {"r²SCAN+rVV10": 7.8, "HSE06-D3(BJ)": 8.1, "rev-vdW-DF2": 8.8, "RPBE": null}, "spread_in_decades": 1.0}, {"celsius": 400, "log10_per_second": {"r²SCAN+rVV10": 8.5, "HSE06-D3(BJ)": 8.8, "rev-vdW-DF2": 9.4, "RPBE": null}, "spread_in_decades": 0.9}]}]}, "notes": ["HSE06-D3(BJ)'s exact exchange is on VASP's coarser grid (PRECFOCK = Fast). "], "states": {"about": "All of these are r²SCAN+rVV10's, unless a key names another method. An atom's number is its place in the cell, and a bonded neighbour is any atom within about 1.3 times the sum of the covalent radii, which at a saddle can be a mere contact. Energies count from the surface before the step, with any arriving gas far away. An imaginary wavenumber is from DFT's curvature along a direction that the optimiser's model gave, so its size is roughly a lower limit. Stiff vibrations are the harmonic ones above 1300 cm⁻¹, of the atoms around the reacting bonds alone. A slab's gap and edges are those of the whole thin slab at its k-points, surface states and underside included, so they aren't the material's own. Where a molecule has no bound empty level, its LUMO is a state of its box. The dipole is the whole cell's, and is positive where its positive end is on top. Bader's charges are from VASP's smooth valence density, in basins that critic2 found, and in tests lay up to 0.23 e from those of our DFT code (about 6% of Si's, and 10% of H's). ", "in_order": [{"state": "the surface before the step", "is": "a minimum", "energy_eV": 0.0, "lengths_Å": {"H134–N156": 4.19, "Al154–O113": 2.82, "O113–H134": 1.0, "Al154–N156": 1.84}, "bonded_neighbours_Å": {"O113": "H134 1.00, Al109 1.79, Al99 1.88", "H134": "O113 1.00", "Al154": "O121 1.74, O128 1.85, N156 1.84, N165 1.86", "N156": "C155 1.45, C157 1.45, Al154 1.84"}, "bader_charges_e": {"O113": -1.55, "H134": 0.66, "Al154": 2.44, "N156": -1.46}, "gap_eV": {"r²SCAN+rVV10": 3.7, "HSE06-D3(BJ)": 4.31}, "band_edges_from_the_vacuum_eV": {"r²SCAN+rVV10": {"highest_filled": -4.5, "lowest_empty": -0.79}, "HSE06-D3(BJ)": {"highest_filled": -5.13, "lowest_empty": -0.82}}, "dipole_e_Å": 0.68}, {"state": "the path's start", "is": "a minimum", "energy_eV": -0.03, "lengths_Å": {"H134–N156": 1.66, "Al154–O113": 2.83, "O113–H134": 1.01, "Al154–N156": 1.86}, "bonded_neighbours_Å": {"O113": "H134 1.01, Al109 1.78, Al99 1.87", "H134": "O113 1.01", "Al154": "O121 1.74, O128 1.86, N165 1.84, N156 1.86", "N156": "C155 1.45, C157 1.46, Al154 1.86"}, "bader_charges_e": {"O113": -1.55, "H134": 0.66, "Al154": 2.44, "N156": -1.44}, "gap_eV": {"r²SCAN+rVV10": 3.77, "HSE06-D3(BJ)": 4.37}, "dipole_e_Å": 0.58}, {"state": "the saddle", "is": "a saddle", "energy_eV": 0.23, "lengths_Å": {"H134–N156": 1.09, "Al154–O113": 2.43, "O113–H134": 1.51, "Al154–N156": 1.96}, "angles_deg": {"O113–H134–N156": 142, "Al154–N156–H134": 88, "H134–O113–Al154": 63, "N156–Al154–O113": 67}, "bonded_neighbours_Å": {"O113": "Al109 1.77, Al99 1.87", "H134": "N156 1.09", "Al154": "O121 1.72, O128 1.82, N165 1.85, N156 1.96", "N156": "H134 1.09, C155 1.47, C157 1.47, Al154 1.96"}, "bader_charges_e": {"O113": -1.58, "H134": 0.55, "Al154": 2.46, "N156": -1.41}, "gap_eV": {"r²SCAN+rVV10": 3.81, "HSE06-D3(BJ)": 4.35}, "dipole_e_Å": 0.94}, {"state": "the path's end", "is": "a minimum", "energy_eV": -0.42, "lengths_Å": {"H134–N156": 1.03, "Al154–O113": 1.81, "O113–H134": 2.29, "Al154–N156": 2.09}, "bonded_neighbours_Å": {"O113": "Al109 1.78, Al154 1.81, Al99 1.91", "H134": "N156 1.03", "Al154": "O121 1.76, O113 1.81, O128 2.00, N165 1.86, N156 2.09", "N156": "H134 1.03, C155 1.47, C157 1.48, Al154 2.09"}, "bader_charges_e": {"O113": -1.64, "H134": 0.49, "Al154": 2.47, "N156": -1.27}, "gap_eV": {"r²SCAN+rVV10": 3.37, "HSE06-D3(BJ)": 3.91}, "dipole_e_Å": 0.67}, {"state": "the surface after the step", "is": "a minimum", "lengths_Å": {"Al154–O113": 1.74}, "stiff_vibrations_per_cm": [3505], "bonded_neighbours_Å": {"O113": "Al154 1.74, Al109 1.81, Al99 1.93", "Al154": "O121 1.73, O113 1.74, O128 1.89, N165 1.78"}, "bader_charges_e": {"O113": -1.65, "Al154": 2.45}, "gap_eV": {"r²SCAN+rVV10": 3.79, "HSE06-D3(BJ)": 4.37}, "band_edges_from_the_vacuum_eV": {"r²SCAN+rVV10": {"highest_filled": -4.63, "lowest_empty": -0.85}, "HSE06-D3(BJ)": {"highest_filled": -5.29, "lowest_empty": -0.92}}, "dipole_e_Å": 0.47}, {"state": "the leaving gas", "is": "a molecule of C₂H₇N", "lengths_Å": {"H134–N156": 1.01}, "bonded_neighbours_Å": {"H134": "N156 1.01", "N156": "H134 1.01, C157 1.45, C155 1.45"}, "bader_charges_e": {"H134": 0.39, "N156": -1.14}, "homo_lumo_gap_eV": {"r²SCAN+rVV10": 5.13, "HSE06-D3(BJ)": 5.61}}]}, "structures": {"about": "Positions in Å of the reacting groups and the atoms that hold them, with the vacuum along +z. The slab is periodic in its plane, so two bonded atoms may be printed a cell apart. The minima and saddles are r²SCAN+rVV10's.", "the path's start": "Al99 2.69 0.50 11.40; Al109 3.62 3.06 11.70; O113 2.46 1.98 12.52; O121 0.67 4.27 12.66; O128 3.18 4.57 12.77; H134 2.39 2.00 13.52; Al154 1.80 4.31 13.98; C155 0.94 2.24 15.72; N156 2.07 2.76 14.97; C157 3.29 2.73 15.77; H158 0.70 2.85 16.61; H159 0.05 2.19 15.08; H160 1.14 1.22 16.07; H161 4.14 3.08 15.18; H162 3.52 1.71 16.10; H163 3.21 3.36 16.68; N165 1.74 5.83 15.01", "the saddle": "Al99 2.67 0.56 11.45; Al109 3.63 3.02 11.69; O113 2.45 2.04 12.57; O121 0.68 4.24 12.61; O128 3.23 4.56 12.72; H134 2.45 1.93 14.08; Al154 1.88 4.05 13.82; C155 1.10 2.00 15.74; N156 2.25 2.51 14.98; C157 3.46 2.65 15.79; H158 0.78 2.75 16.48; H159 0.28 1.79 15.06; H160 1.37 1.08 16.28; H161 4.29 2.94 15.14; H162 3.72 1.70 16.28; H163 3.32 3.42 16.56; N165 1.73 5.47 15.00", "the path's end": "Al99 2.68 0.64 11.52; Al109 3.70 3.08 11.66; O113 2.54 2.17 12.65; O121 0.65 4.18 12.59; O128 3.18 4.58 12.57; H134 1.11 1.22 14.16; Al154 1.88 3.52 13.66; C155 -0.03 1.97 15.67; N156 1.20 1.95 14.87; C157 2.36 1.59 15.70; H158 0.07 2.70 16.47; H159 -0.87 2.24 15.04; H160 -0.22 0.99 16.11; H161 3.23 1.45 15.05; H162 2.18 0.65 16.25; H163 2.56 2.39 16.41; N165 2.15 4.75 15.04"}, "notes_on_the_results": {"doubts": ["This path's product lies 0.8 eV above the lowest that was found in r²SCAN+rVV10, so the rise to it is this path's alone, and the step's may be far lower."]}, "run_times": ["search for the lowest product with the learned potential PET-MAD and D3(BJ), 2 runs (172 to 182 atoms): 593 to 937 s each on 16 vCPUs (AMD EPYC).", "first guesses at the step's saddles with the learned potential PET-MAD and D3(BJ), 2 runs (172 to 182 atoms): 874 to 1,215 s each on 16 vCPUs (AMD EPYC).", "relaxations with a learned potential, and not DFT, 2 runs (162 to 172 atoms): 42 to 51 s each on one shared H100.", "checks of the proposed structures with the learned potential PET-MAD and D3(BJ), 3 runs (172 to 182 atoms): 53 to 257 s each on 8 vCPUs (AMD EPYC, Intel Xeon).", "r²SCAN+rVV10 relaxation in VASP, with the learned potential PET-MAD choosing the steps, 10 runs (154 to 172 atoms): 326 to 1,177 s each on 32 vCPUs (AMD EPYC, Intel Xeon).", "r²SCAN+rVV10 single point in VASP, after a rough start in RPBE, 13 runs (154 to 172 atoms): 255 to 475 s each on 32 vCPUs (AMD EPYC, Intel Xeon).", "r²SCAN+rVV10 relaxation of a molecule in VASP, with the learned potential PET-MAD choosing the steps, 4 runs (10 to 28 atoms): 121 to 6,200 s each on 8 vCPUs (AMD EPYC).", "r²SCAN+rVV10 single point of a molecule in VASP, after a rough start in RPBE, 3 runs (10 to 28 atoms): 138 to 241 s each on 8 vCPUs (AMD EPYC).", "search for the step's paths with the learned potential PET-MAD and D3(BJ) (172 atoms): 8,929 s on 16 vCPUs (AMD EPYC).", "searches for saddles and their ends with a learned potential, and not DFT, 3 runs (172 atoms): 36 to 444 s each on one shared H100.", "turning groups about their bonds, with no energies: 4 s on 4 vCPUs (AMD EPYC).", "r²SCAN+rVV10 search for saddles and their ends in VASP, with the learned potential PET-MAD choosing the steps (172 atoms): 13,208 s on 32 vCPUs (AMD EPYC).", "rev-vdW-DF2 single point in VASP, after a rough start in RPBE, 6 runs (162 to 172 atoms): 282 to 351 s each on 16 vCPUs (AMD EPYC).", "RPBE single point in VASP, after a rough start in RPBE, 6 runs (162 to 172 atoms): 264 to 514 s each on 16 vCPUs (AMD EPYC).", "HSE06-D3(BJ) single point in VASP, after a rough start in RPBE, 6 runs (162 to 172 atoms): 765 to 1,105 s each on 32 vCPUs (AMD EPYC, Intel Xeon).", "rev-vdW-DF2 single point of a molecule in VASP, after a rough start in RPBE (10 atoms): 66 s on 8 vCPUs (AMD EPYC).", "RPBE single point of a molecule in VASP, after a rough start in RPBE (10 atoms): 33 s on 8 vCPUs (AMD EPYC).", "HSE06-D3(BJ) single point of a molecule in VASP, after a rough start in RPBE (10 atoms): 47 s on 8 vCPUs (AMD EPYC).", "r²SCAN+rVV10 force constants by finite differences in VASP, 5 runs (162 to 172 atoms): 4,897 to 11,995 s each on 32 vCPUs (AMD EPYC, Intel Xeon).", "r²SCAN+rVV10 force constants by finite differences in VASP (10 atoms): 1,930 s on 8 vCPUs (AMD EPYC)."]}